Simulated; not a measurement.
{"formula": "ZnInAsTe", "space_group": "R3m", "property": "band gap", "method": {"name": "HSE06, without phonons or spin–orbit coupling, but for the values that name the coupling", "program": "dft", "known_error": "In our tests on 150 semiconductors to which it gave 1 to 4 eV, HSE06 missed the measured gap by 0.3 eV on average, and was up to about 1 eV too narrow in ionic ones."}, "notes": ["The change that spin–orbit coupling makes to the gap is from HSE06 made self-consistent with it.", "In our tests on 16 gaps under 4 eV, HSE06 with the coupling was 0.2 eV narrower than measured on average, and it can be 1 eV narrower in an ionic crystal."], "values": {"band_gap_eV": 1.02, "gap_type": "direct", "valence_top_at": "Γ", "conduction_bottom_at": "Γ", "least_direct_gap_eV": 1.02, "band_gap_with_spin_orbit_eV": 0.81, "least_direct_gap_with_spin_orbit_eV": 0.81}, "structure": {"cell": {"a": 4.302, "c": 21.1}, "sites": [["Zn", "3a", 0, 0, 0], ["In", "3a", 0, 0, 0.4875], ["As", "3a", 0, 0, 0.1148], ["Te", "3a", 0, 0, 0.6226]], "relaxed_in": "r²SCAN+rVV10", "starting_structure": "a calculated one, made by putting other elements into a structure from the Materials Project or the Crystallography Open Database and relaxing it with the learned potential PET-OMat"}, "ground_state": {"method": "r²SCAN+rVV10", "program": "dft", "energy_above_hull_meV_per_atom": 10, "band_gap_eV": 0.66, "band_gap_with_spin_orbit_eV": 0.47, "magnetic_order": "none"}, "run_times": {"this_property": ["HSE06 single point with band energies (4 atoms, 196 k-points, bands at 2 k-points): 28 s on 16 vCPUs (AMD EPYC).", "HSE06 single point (4 atoms, 32 k-points): 9 s on 16 vCPUs (AMD EPYC).", "HSE06+SOC single point (4 atoms, 32 k-points): 29 s on 16 vCPUs (Intel Xeon).", "Together these used 18 vCPU-minutes."]}}